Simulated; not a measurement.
{"formula": "Cu5Au4Zn", "space_group": "C2/m", "property": "optical response and colour of a metal", "method": {"name": "r²SCAN", "program": "dft", "known_error": "In our tests on 21 metals, its reflectance near 633 nm missed the measured one by 4 percentage points in the median, but by 19 to 28 in copper, TiN and AuAl₂, and in an earlier test by 38 in VN."}, "notes": ["The spectrum is that of independent particles, without local fields or spin–orbit coupling. The free electrons' damping isn't calculated, but taken as 0.1 eV. The transitions between bands are smeared by 0.1 eV, and their lifetimes, which would smooth peaks and dips, are left out.", "A reflectance is a flat surface's at normal incidence, and the colour is that of its mirror reflection in daylight. They and ε are means over polarisations. The film is free-standing and has that mean ε, and the sunlight is AM1.5G. The sphere is far smaller than the wavelength, and a value for a range is a mean over photon energy.", "r²SCAN puts the filled d bands of Cu and Au too high, so any transitions from them begin too low, in a true metal by some tenths of an eV.", "The lowest plasmon is taken as the first energy at which ε₁ rises through zero with an ε₂ under 2, or under 5 if that zero is sharp."], "structure": {"cell": {"a": 13.887, "b": 3.919, "c": 5.38, "beta": 104.32}, "sites": [["Cu", "2a", 0, 0, 0], ["Cu", "4i", 0.1967, 0, 0.1047], ["Cu", "4i", 0.4, 0, 0.6962], ["Au", "4i", 0.1999, 0, 0.6074], ["Au", "4i", 0.4051, 0, 0.1838], ["Zn", "2c", 0, 0, 0.5]], "relaxed_in": "r²SCAN", "starting_structure": "a calculated one from the Alexandria database"}, "values": {"unscreened_plasma_energy_of_free_electrons_eV": 7.73, "least_unscreened_plasma_energy_over_polarisations_eV": 7.41, "polarisation_of_plasmon_and_onset": "none, as they are those of the mean ε", "lowest_plasmon_eV": null, "interband_onset_eV": null, "reflectance_percent": {"450 nm": 49, "550 nm": 63, "633 nm": 76, "650 nm": 80}, "permittivity_at_633_nm": {"ε1": -11, "ε2": 6.0}, "interband_ε2": {"0.5 eV": 75, "0.75 eV": 23, "1 eV": 11, "1.25 eV": 6.4, "1.5 eV": 4.1, "2 eV": 5.7, "3 eV": 7.9, "5 eV": 4.8}, "plasmonic_quality_−ε1/ε2_at_633_nm": 1.8, "colour_CIELAB": {"L*": 84, "a*": 3, "b*": 13, "C*": 14}, "sunlight_absorbed_by_an_opaque_piece_percent": 21, "daylight_through_a_10_nm_film_percent": 44, "width_of_hyperbolic_range_eV": 0.0, "absorption_of_a_small_sphere_in_water_um2_per_um3": {"400 to 700 nm": 29, "700 to 1350 nm": 1.2}, "mean_interband_ε2_from_800_to_2500_nm": 17}, "ground_state": {"method": "r²SCAN", "program": "dft", "energy_above_hull_meV_per_atom": 11, "magnetic_order": "none"}, "notes_on_the_results": {"notes": ["The free electrons' plasma energy is 7.73 eV (8.1 at 26° from a, 7.7 along b and 7.4 at 12° from c). The mean ε₁ first rises through zero at 8.06 eV, but with an ε₂ of 3.1 that is too damped to count as a plasmon. With such a loss a zero counts only if its width is under a fifth of its energy, and this one's width is more than that energy. The mean ε has no plasmon up to 22 eV.", "Up to 8 eV, the mean ε₂ of the transitions between bands has a local peak of 8.6 at 3.4 eV. It is already over 1 at 0.3 eV, the lowest energy that is looked at, so no onset is given.", "The absorption of a small sphere of it in water has no strong, clear peak between 0.5 and 5 eV, but rises to 90 μm² per μm³ by 5 eV. The sphere's plasmon needs ε₁ near −3.5 and a small ε₂.", "From 7.70 eV to 8 eV, the highest that is looked at, ε₁ is negative for one polarisation and positive for another. But to count as hyperbolic it has to be larger in size than ε₂ in both, and no such range is 0.05 eV wide. Within that stretch it comes nearest at 7.96 eV, where ε is −0.14 + 3.0i at 48° from c and 0.09 + 3.2i at 33° from a."]}, "run_times": {"this_property": ["r²SCAN single point with independent-particle optics (10 atoms, 450 k-points, 139 bands, k·p interpolation between the k-points): 60 s on 16 vCPUs (AMD EPYC)."]}}